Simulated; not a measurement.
{"formula": "Sc2WO6", "space_group": "P4_2/mnm", "property": "Seebeck coefficient against doping and temperature", "of": {"carriers": "electrons"}, "method": {"name": "Boltzmann equation at a constant relaxation time, on HSE06's bands with spin–orbit coupling, as our own script fitted them to its levels and r²SCAN's", "program": "The DFT code and BoltzTraP2 26.3.1", "known_error": "In our only tests with gaps over 1 eV in r²SCAN, on three oxides and TiCoSb, whose gaps reach 2.2 eV, it fell short of all 14 measured coefficients, typically by a third. Our checks add no k-points between the lines that a note describes, so a value can occasionally be off by several times what they show, above all where many bands cross near an edge, as in a supercell."}, "notes": ["Each mass is that of one parabolic band with as many electrons and the same conductivity or Seebeck coefficient.", "The values without an axis are for grains of all orientations side by side.", "While one sign of carrier conducts, the coefficient depends on how the relaxation time changes with energy, and not on its length. The second set of values has scattering in proportion to the density of states, which in doped crystals missed measurements by more, nearly always falling short, and sometimes had the wrong sign.", "The highest power factor is sought among the dopings of 10¹⁷ to 10²¹ per cm³ that give the coefficient the carriers' own sign, and leave the Fermi level within 0.5 eV of the gap.", "Doping only moves the Fermi level in the static crystal's bands, which is crude at 10²¹ per cm³. Phonon drag and polarons are left out, and whether the crystal can be so doped or so heated isn't calculated.", "The remaining notes are on the crystal's structure and ground state.", "The gap in r²SCAN is typically 20 to 30% too narrow, by our tests.", "With spin–orbit coupling a gap in r²SCAN is usually too narrow, so it needn't be nearer the real one than the gap without."], "values": {"net_doping_per_cm3": [1e+18, 1e+19, 1e+20, 1e+21], "seebeck_coefficient_microvolt_per_K": {"300 K": [-653, -455, -259, -83], "600 K": [-724, -525, -327, -135], "900 K": [-764, -566, -368, -173]}, "seebeck_coefficient_with_scattering_by_density_of_states_microvolt_per_K": {"300 K": [-618, -420, -228, -56], "600 K": [-686, -487, -289, -93], "900 K": [-724, -525, -327, -129]}, "seebeck_coefficient_by_axis_microvolt_per_K": {"a": {"300 K": [-671, -473, -277, -98], "600 K": [-745, -547, -349, -156], "900 K": [-786, -588, -389, -194]}, "c": {"300 K": [-646, -447, -252, -75], "600 K": [-712, -513, -316, -122], "900 K": [-750, -552, -354, -157]}}, "conductivity_over_relaxation_time_1e18_per_ohm_m_s": {"300 K": [0.011, 0.11, 1.1, 11], "600 K": [0.01, 0.099, 0.99, 8.8], "900 K": [0.0074, 0.074, 0.73, 6.4]}, "conductivity_over_relaxation_time_by_axis_1e18_per_ohm_m_s": {"a": {"300 K": [0.0051, 0.051, 0.52, 6.0], "600 K": [0.0053, 0.053, 0.53, 5.2], "900 K": [0.0043, 0.043, 0.43, 4.0]}, "c": {"300 K": [0.024, 0.24, 2.3, 21], "600 K": [0.019, 0.19, 1.9, 16], "900 K": [0.013, 0.13, 1.3, 11]}}, "fermi_level_above_the_conduction_band_bottom_eV": {"300 K": [-0.13, -0.07, -0.01, 0.1], "600 K": [-0.32, -0.2, -0.08, 0.07], "900 K": [-0.54, -0.36, -0.18, 0.02]}, "conductivity_mass_in_electron_masses": {"300 K": [2.5, 2.5, 2.5, 2.6], "600 K": [2.8, 2.8, 2.9, 3.2], "900 K": [3.8, 3.8, 3.9, 4.4]}, "seebeck_mass_in_electron_masses": {"300 K": [3.4, 3.4, 3.4, 2.9], "600 K": [3.0, 3.0, 2.9, 2.6], "900 K": [2.7, 2.7, 2.7, 2.5]}, "highest_power_factor_over_relaxation_time_1e10_W_per_m_K2_s": {"300 K": 9.9, "600 K": 17, "900 K": 19}, "doping_at_that_power_factor_per_cm3": {"300 K": 4e+20, "600 K": 6e+20, "900 K": 8e+20}, "seebeck_coefficient_at_that_power_factor_microvolt_per_K": {"300 K": -154, "600 K": -179, "900 K": -189}, "gap_of_these_bands_eV": 3.86}, "structure": {"cell": {"a": 4.755, "c": 9.333}, "sites": [["Sc", "4e", 0, 0, 0.3336], ["W", "2a", 0, 0, 0], ["O", "4f", 0.2875, 0.2875, 0], ["O", "8j", 0.3102, 0.3102, 0.347]], "relaxed_in": "r²SCAN", "starting_structure": "a calculated one from the Alexandria database"}, "ground_state": {"method": "r²SCAN", "program": "dft", "energy_above_hull_meV_per_atom": 9, "magnetic_order": "none"}, "notes_on_the_results": {"notes": ["The bands are r²SCAN's, corrected by a fit to HSE06's own levels at 36 k-points. Near the edges the fit misses a point that is left out of it by about 2 meV, on average.", "The bands have a gap of 3.86 eV, against a gap of 2.81 eV in r²SCAN with spin–orbit coupling.", "Within 0.3 eV of their bottom, the conduction bands have minima at Γ (one valley), at M (one valley, 0.26 eV higher) and at Γ (one valley, 0.26 eV higher). Valleys with a barrier of under 15 meV between them count as one. Where two bands cross, the interpolation can make the crossing look like a valley.", "The sums count the calculated bands' states within 1.2 eV of the band edges, with BoltzTraP2's limit on the Fermi function's argument (fd._FD_XMAX) set to 60. For the second set, our script finds the mean squared velocity at each energy in bins of 0.005 meV, on up to eight randomly shifted k-meshes.", "BoltzTraP2 interpolated the bands from 214 k-points that symmetry leaves distinct, and misses further points near the edges by about 1 meV. The crystal's lattice planes lie up to 9.3 Å apart, so each k-point near a band edge was put on a line of 12 across the zone, at right angles to those planes. As a check, the sums were repeated with lines of half as many, and with a Fourier series that is smoother from one line to the next, each time with other random shifts. That changes the given tables of Seebeck coefficients and conductivities by 2% or less, with a coefficient's size taken as at least 86 μV/K and at most 500.", "The remaining notes are on the crystal's structure and ground state.", "The crystal lies 9 meV per atom above another structure of this formula, one built by analogy with a form of Sc₂TeO₆, in space group P321."]}, "run_times": {"this_property": ["r²SCAN+SOC single point with band energies, 6 runs (18 atoms, 75 k-points): from 10 s (bands at 6 k-points) to 34 s (bands at 77 k-points) on 16 vCPUs, summing to 2.1 min.", "Gaussian-process model of a hybrid's correction to the bands, 3 runs: 1 to 2 s each on 4 vCPUs (AMD EPYC), summing to 4 s.", "HSE06+SOC single point with band energies, 2 runs (18 atoms, 18 k-points, light settings): 1.8 min (bands at 12 k-points) and 2.6 min (bands at 18 k-points) on 16 vCPUs (AMD EPYC).", "BoltzTraP2, band interpolation and Boltzmann transport, 3 runs (18 atoms, 13 bands): from 24 s to 27 s (both of those: 214 irreducible k-points) on 4 vCPUs (AMD EPYC), summing to 77 s.", "BoltzTraP2, band interpolation and search for valleys (18 atoms, 13 bands, 65 irreducible k-points): 3 s on 4 vCPUs (AMD EPYC).", "Together these used 1.8 vCPU-hours."]}}